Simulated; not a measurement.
{"formula": "V4Mn3Fe", "space_group": "Pmmm", "property": "electric field gradients and quadrupole couplings", "method": {"name": "r²SCAN", "program": "dft", "known_error": "In our tests on 74 crystals, none a known magnet or with a U, 83 quadrupole couplings lay typically 10% from the measured ones, but small ones can be far off, and in four salts with nearly degenerate d orbitals Fe's Mössbauer splittings were mostly 1.6 to 3 times too large."}, "notes": ["The gradients are for atoms at rest. Vzz is the tensor's principal value of largest size. A coupling is the size of eQVzz/h, for the isotope's tabulated quadrupole moment Q (Stone, IAEA, INDC(NDS)-0833, 2021). A site's number counts its element's sites in the structure's order.", "The gradients are those of the magnetic state, whose order, uneven filling of the orbitals or slight distortion can give a site a gradient or an asymmetry that the structure's symmetry forbids. Where it makes a site's atoms differ, the largest is given. An NQR line leaves out the hyperfine field of that order, which would split it.", "The remaining notes are on the crystal's structure and ground state.", "r²SCAN puts the magnetic metals Cr, Fe and Co too low in energy beside many of their compounds, so one that has been made can seem unstable, most of all where that element is among its competing phases.", "r²SCAN can give a metal moments that are too large, or that the real one lacks, and can choose the wrong order.", "r²SCAN's large moments on V made several metals' volumes over 5% too large in our tests."], "caution": "Some of these results are doubtful; see the notes after them.", "structure": {"cell": {"a": 2.978, "b": 4.224, "c": 8.458}, "sites": [["V", "1a", 0, 0, 0], ["V", "1c", 0, 0, 0.5], ["V", "2r", 0, 0.5, 0.2535], ["Mn", "1f", 0.5, 0.5, 0], ["Mn", "2s", 0.5, 0, 0.2495], ["Fe", "1h", 0.5, 0.5, 0.5]], "relaxed_in": "r²SCAN", "starting_structure": "a calculated one from the Alexandria database"}, "values": {"sites": {"V1": {"Vzz_1e21_V_per_m2": 0.24, "asymmetry": 0.46, "Vzz_axis": "along c", "isotope": "51V", "quadrupole_coupling_size_MHz": 0.302, "highest_NQR_line_MHz": 0.063}, "V2": {"Vzz_1e21_V_per_m2": -0.79, "asymmetry": 0.71, "Vzz_axis": "along c", "isotope": "51V", "quadrupole_coupling_size_MHz": 0.999, "highest_NQR_line_MHz": 0.203}, "V3": {"Vzz_1e21_V_per_m2": -0.3, "asymmetry": 0.59, "Vzz_axis": "along b", "isotope": "51V", "quadrupole_coupling_size_MHz": 0.376, "highest_NQR_line_MHz": 0.078}, "Mn1": {"Vzz_1e21_V_per_m2": 0.14, "asymmetry": 0.95, "isotope": "55Mn", "quadrupole_coupling_size_MHz": 1.11, "highest_NQR_line_MHz": 0.296}, "Mn2": {"Vzz_1e21_V_per_m2": -0.3, "asymmetry": 0.34, "isotope": "55Mn", "quadrupole_coupling_size_MHz": 2.39, "highest_NQR_line_MHz": 0.7}, "Fe": {"Vzz_1e21_V_per_m2": 0.64, "asymmetry": 0.24}}}, "ground_state": {"method": "r²SCAN", "program": "dft", "energy_above_hull_meV_per_atom": 5, "magnetic_order": "ferrimagnetic"}, "notes_on_the_results": {"notes": ["At V1, a coarser mesh of k-points changes the gradient by 5%.", "By Löwdin's projections, V1's d orbitals hold 3.95 electrons, and dxy + dx²−y² − (dxz + dyz)/2 − dz² is +0.01, with z along the axis of Vzz; V2's d orbitals hold 3.93 electrons, and dxy + dx²−y² − (dxz + dyz)/2 − dz² is −0.08, with z along the axis of Vzz; V3's d orbitals hold 3.94 electrons, and dxy + dx²−y² − (dxz + dyz)/2 − dz² is −0.04, with z along the axis of Vzz. These counts move charge from anions to cations, so they compare only between sites with like neighbours, and to about 0.03 electron. A positive imbalance makes Vzz more positive, but uneven p orbitals, which aren't counted, often outweigh it.", "At Mn1, Mn2 and Fe, a coarser mesh of k-points may change the gradient by up to a quarter, or by 0.04 × 10²¹ V/m² where it is small.", "Where the asymmetry is near 1, Vzz's sign and axis say little."]}, "run_times": {"this_property": ["r²SCAN single point with electric field gradients, 2 runs (8 atoms, spin-polarised): 46 s (1,728 k-points) and 95 s (3,640 k-points) on 16 vCPUs (AMD EPYC).", "r²SCAN single point (8 atoms, 840 k-points, spin-polarised): 30 s on 16 vCPUs (AMD EPYC).", "Together these used 46 vCPU-minutes."]}}